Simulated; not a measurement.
{"formula": "Co2FeSe4", "space_group": "Cm", "property": "magnetic ground state among collinear orders", "method": {"name": "r²SCAN", "program": "dft", "known_error": "On metals of V to Ni other than oxides and halides in our tests, it told rightly whether a magnet has a net moment or is an antiferromagnet in 82 of 96, made strong magnets' net moments 14% too large on average, and gave moments to 13 of 22 that have no magnetic order. Its competing phases and elements may have used any of our builds. Put on one zero, their energies agreed within 0.13 meV per atom in nine of ten, but about one magnetic run in fifty ended in another state."}, "notes": ["The moments are spins alone, and a site's is that within a sphere whose radius is about 0.4 of its atom's shortest bond.", "A label such as Co1 counts that element's sites, in the structure's order.", "Plain r²SCAN's moments in the antiferromagnetic metals that we tested were about right where the measured ones are large, but 1 to 2 μB too high where those are about 2 μB or less. Plain r²SCAN also gives moments, small or large, to many metals that have no magnetic order.", "Without a U, r²SCAN can turn an insulating sulfide or selenide with moments into a metal, as r²SCAN did GaV₄S₈ in our tests, though most such metals had no gap in HSE06 either."], "caution": "Some of these results are doubtful; see the notes after them.", "values": {"magnetic_order": "antiferromagnetic", "kind_of_order_is_decided_in_this_method": true, "net_moment_μB_per_formula_unit": 0.0, "site_moments_μB": {"Co1": [0.18, -0.18], "Co2": [1.66, -1.66], "Fe": [3.24, -3.24], "Se3": [0.03, -0.03]}, "list_of_orders": [{"order": "the ground state's order (spins opposed in none of the Co2–Fe pairs at 2.55 Å, all of the Co1–Co2 pairs at 2.97 Å, 3/4 of the Co2–Fe pairs at 4.44 Å, none of the Co1–Co2 pairs at 4.71 Å, half of the Co2–Fe pairs at 4.76 Å and none of the Co1–Fe pairs at 5.30 Å)", "energy_meV_per_magnetic_atom": -54}, {"order": "spins opposed in none of the Co2–Fe pairs at 2.55 Å, all of the Co1–Co2 pairs at 2.97 Å, 3/4 of the Co2–Fe pairs at 4.44 Å, none of the Co1–Co2 pairs at 4.71 Å, half of the Co2–Fe pairs at 4.76 Å and all of the Co1–Fe pairs at 5.30 Å", "energy_meV_per_magnetic_atom": -52}, {"order": "parallel spins with other moments on Fe", "energy_meV_per_magnetic_atom": -7.6}, {"order": "parallel spins", "energy_meV_per_magnetic_atom": 0}, {"order": "spins opposed in all of the Co2–Fe pairs at 2.55 Å, 1/4 at 4.44 Å and half at 4.76 Å (1.3 μB on only half of the Co)", "energy_meV_per_magnetic_atom": 1.5}, {"order": "Co opposed to Fe (spins opposed in all of the Co2–Fe pairs at 2.55 Å, none of the Co1–Co2 pairs at 2.97 Å, all of the Co2–Fe pairs at 4.44 Å, none of the Co1–Co2 pairs at 4.71 Å, all of the Co2–Fe pairs at 4.76 Å and all of the Co1–Fe pairs at 5.30 Å)", "energy_meV_per_magnetic_atom": 35}]}, "structure": {"cell": {"a": 12.481, "b": 3.649, "c": 6.19, "beta": 120.09}, "sites": [["Co", "2a", 0, 0, 0], ["Co", "2a", 0.2754, 0, 0.2854], ["Fe", "2a", 0.5104, 0, 0.5561], ["Se", "2a", 0.1367, 0, 0.8392], ["Se", "2a", 0.3765, 0, 0.7452], ["Se", "2a", 0.6213, 0, 0.2934], ["Se", "2a", 0.8922, 0, 0.2405]], "relaxed_in": "r²SCAN", "starting_structure": "a calculated one from the Alexandria database"}, "ground_state": {"method": "r²SCAN", "program": "dft", "energy_above_hull_meV_per_atom": 93}, "notes_on_the_results": {"notes": ["By their coarse meshes of k-points, the list's energies can be several meV off.", "Another structure of this formula, one from the Materials Project in space group C2/m, lies 28 meV per atom below the crystal.", "Spins are parallel out to 2.55 Å, and opposed in all of the Co1–Co2 pairs at 2.97 Å and in half of the Co1–Fe pairs at 3.35 Å.", "This is the lowest state found from 39 collinear starts. The list's distances and energies, per Co or Fe atom, are from rougher runs with fewer k-points, on one structure close to the final one. With the two compared states relaxed and with the full k-points, this state lies 24 meV per Co or Fe atom below parallel spins. The list leaves out further states, from −2.7 up.", "In its magnetic order, a distortion strains the crystal by up to 1.5% and shifts atoms by up to 0.05 Å, which is averaged out in the structure that is given. Before that averaging, Co2 has 6 Se at 2.42 to 2.77 Å."]}}